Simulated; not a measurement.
{"formula": "MgRh2IrO6", "space_group": "R3", "property": "magnetic ordering temperature, exchange couplings and magnons", "method": {"name": "r²SCAN fit to collinear orders' energies, with a classical Monte Carlo", "program": "Our DFT code and UppASD 6.0.2", "known_error": "On insulators in our tests, it came within a quarter of the measured ordering temperature for 8 of 17, and was mostly too high."}, "notes": ["The couplings are from the energies of collinear orders, with the relaxed crystal held. 18 runs were made, in cells of up to 40 atoms. The k-meshes have 48 to 108 points.", "The magnons are from linear spin-wave theory without anisotropy.", "The Curie–Weiss temperature is much rougher than an ordering temperature, and can have the wrong sign where couplings compete.", "A coupling's neighbours are the number of such pairs that an atom of its first site has, on average.", "With the same couplings, quantum spins S would have mean-field and Curie–Weiss temperatures (S + 1)/S times as large as these classical ones.", "The values leave out spin–orbit coupling.", "The remaining notes are on the crystal's structure and ground state.", "With spin–orbit coupling a gap in r²SCAN is usually too narrow, so it needn't be nearer the real one than the gap without.", "The magnetic orders were compared without spin–orbit coupling, which is strong on Ir, and can change which is lowest.", "r²SCAN can choose the wrong magnetic order, or give one to a crystal that really has none."], "caution": "The crystal's structure or ground state is in some doubt; see the notes after the results.", "values": {"neel_temperature_K": 46, "mean_field_temperature_K": 62, "curie_weiss_temperature_K": -50, "model_keeps_the_order": true, "magnon_bandwidth_meV": 34, "fastest_magnon_speed_km_per_s": 20, "slowest_magnon_speed_km_per_s": 11, "mean_spins_with_what_they_induce_μB": {"Ir": 1.0}, "chief_couplings": [{"pair": "Ir–Ir", "distance_Å": 5.17, "neighbours": 6, "spins": "parallel", "J_meV": 0.26}, {"pair": "Ir–Ir", "distance_Å": 5.45, "neighbours": 6, "spins": "opposed", "J_meV": -2.4}]}, "structure": {"cell": {"a": 5.166, "c": 13.683}, "sites": [["Mg", "3a", 0, 0, 0], ["Rh", "3a", 0, 0, 0.2], ["Rh", "3a", 0, 0, 0.7048], ["Ir", "3a", 0, 0, 0.511], ["O", "9b", 0.0069, 0.3135, 0.1061], ["O", "9b", 0.0289, 0.6674, 0.2701]], "relaxed_in": "r²SCAN", "starting_structure": "a calculated one from the Alexandria database"}, "ground_state": {"method": "r²SCAN", "program": "our DFT code", "energy_above_hull_meV_per_atom": 65, "magnetic_order": "antiferromagnetic"}, "repeats": [{"of": "a fit to the energies of spin orders", "report": ["Exchange couplings from the energies of collinear orders, by VASP with r²SCAN, with the relaxed crystal held. 18 runs were made, in cells of up to 40 atoms. The k-meshes have 24 to 60 points.", "They are fitted to E = −Σ J e·e over pairs of unit vectors, so a positive J favours parallel spins. There are 6 couplings, out to 9.1 Å, which take in those of longer bonds. Of those, 3 are too small to tell from none, and taken as none. The fit misses the energies by 0.13 meV per spin, over a range of 14. The spins are Ir 1.0 μB, by the orders' net moments.", "The chief couplings in meV, each with the first atom's number of such neighbours and how their spins lie: Ir–Ir +0.38 (6 at 5.17 Å, parallel), −2.33 (6 at 5.45 Å, opposed), −0.10 (6 at 8.95 Å, parallel).", "All of one atom's couplings add up to: Ir +15.6 meV. In such a sum each counts as positive where it favours this order. In the model, parallel spins lie 14 meV per spin above this order, with the structure held. A ground state's lead needn't agree, since there parallel spins relax a structure of their own.", "In the model this order is stable against every small turn, so no spiral, canting or other order lies lower.", "In a classical Monte Carlo (UppASD) it orders at 44 K, against 60 K in mean field. The Curie–Weiss temperature is −48 K for these classical spins, and would be (S + 1)/S times that for quantum spins S with the same magnons.", "Magnons, by UppASD's linear spin-wave theory without anisotropy: their band is 35 meV wide, and long waves travel at 19 km/s in the fastest direction and 9.3 in the slowest."], "run_times": {"this_calculation": ["UppASD, classical Heisenberg Monte Carlo temperature scan with the model's ground state and spin waves (2 spins and 18 couplings per cell, supercells of some thousands of spins): 24 s on 16 vCPUs (AMD EPYC)."]}}], "notes_on_the_results": {"notes": ["They are fitted to E = −Σ J e·e over pairs of unit vectors, so a positive J favours parallel spins. There are 6 couplings, out to 9.1 Å, which take in those of longer bonds. Of the couplings, 4 are too small to tell from none, and taken as none. The fit misses the energies by 0.13 meV per spin, where those energies span 14 meV per spin.", "All of one atom's couplings add up to: Ir +15.9 meV. In such a sum each counts as positive where it favours this order. In the model, parallel spins lie 14 meV per spin above this order, with the structure held.", "In the model this order is stable against every small turn, so no spiral, canting or other order lies lower.", "The remaining notes are on the crystal's structure and ground state.", "Without a U, the gap in r²SCAN of a compound with moments on an open d shell can be several times too narrow."]}, "run_times": {"this_property": ["Our DFT code, r²SCAN single point, 18 runs (spin-polarised): from 12 s (20 atoms, 108 k-points) to 65 s (40 atoms, 60 k-points) on 16 vCPUs, summing to 11 min.", "UppASD, classical Heisenberg Monte Carlo temperature scan with the model's ground state and spin waves (2 spins and 12 couplings per cell, supercells of some thousands of spins): 19 s on 16 vCPUs (Intel Xeon).", "Together these used 3.1 vCPU-hours."]}}